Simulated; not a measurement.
{"formula": "FeIr", "space_group": "Cm", "property": "relaxed structure and formation energy", "method": {"name": "r²SCAN", "program": "dft", "known_error": "On magnetic metals in our tests, it missed measured formation enthalpies by 0.08 eV per atom and volumes by 2% on average. Its competing phases and elements may have used any of our builds. Put on one zero, their energies agreed within 0.13 meV per atom in nine of ten, but about one magnetic run in fifty ended in another state."}, "notes": ["A learned potential took the relaxation's first steps, and DFT finished it. No distortion of lower symmetry was looked for, except any that an order of spins or orbitals brings, so the crystal may be unstable against one.", "The values with spin–orbit coupling rest on a further run, with no atom moved and the spins started along c. All the others leave it out.", "The hull is built from a list of measured and predicted phases of these elements, in the same method. Most of those were relaxed by a learned potential and then loosely by DFT, which in a few left the potential's cell as it was.", "In our tests the cohesive energies of 22 transition metals missed by 0.4 eV per atom on average, and a compound carries its elements' errors in proportion.", "The states at the Fermi level are averaged over about 0.1 eV.", "A label such as Fe1 counts that element's sites, in the structure's order.", "The formation energy is relative to ferromagnetic bcc Fe and fcc Ir.", "r²SCAN puts the magnetic metals Cr, Fe and Co too low in energy beside many of their compounds, so one that has been made can seem unstable, most of all where that element is among its competing phases. In our tests, the formation energies of CoSb, Co₂P, Zr₂Co, HfCo₂, FeGe, FeSi and Cr₃Si lay about 0.1 to 0.2 eV per atom above measured ones, but those of Pt's alloys with Cr or Fe (CrPt₃, FePt, FePt₃ and Fe₃Pt) lay about as far below.", "r²SCAN can give a metal moments that are too large, or that the real one lacks, and can choose the wrong order."], "caution": "Some of these results are doubtful; see the notes after them.", "structure": {"cell": {"a": 9.568, "b": 2.726, "c": 6.351, "beta": 105.94}, "sites": [["Fe", "2a", 0, 0, 0], ["Fe", "2a", 0.0582, 0, 0.6117], ["Fe", "2a", 0.378, 0, 0.2781], ["Ir", "2a", 0.3398, 0, 0.6686], ["Ir", "2a", 0.6525, 0, 0.3316], ["Ir", "2a", 0.7187, 0, 0.9423]], "relaxed_in": "r²SCAN", "before_relaxation": {"source": "a calculated one from the Alexandria database", "space_group": "Cm", "cell": {"a": 9.661, "b": 2.693, "c": 6.264, "beta": 104.97}, "sites": [["Fe", "2a", 0, 0, 0], ["Fe", "2a", 0.0579, 0, 0.6059], ["Fe", "2a", 0.3893, 0, 0.2792], ["Ir", "2a", 0.3396, 0, 0.6678], ["Ir", "2a", 0.6638, 0, 0.3304], ["Ir", "2a", 0.7197, 0, 0.9409]]}}, "values": {"formation_energy_eV_per_atom": -0.091, "energy_above_hull_meV_per_atom": 109, "cohesive_energy_eV_per_atom": 5.99, "band_gap_eV": 0.0, "states_at_fermi_level_per_eV_per_atom": 0.72, "unenhanced_sommerfeld_coefficient_mJ_per_K2_per_mol_of_atoms": 1.7, "density_g_per_cm3": 15.52, "volume_Å3_per_atom": 13.27, "magnetic_order": "antiferromagnetic", "kind_of_order_is_decided_in_this_method": true, "net_moment_μB_per_formula_unit": 0.0, "formation_energy_with_spin_orbit_eV_per_atom": -0.091, "band_gap_with_spin_orbit_eV": 0.0, "states_at_fermi_level_with_spin_orbit_per_eV_per_atom": 0.74, "dimensions_of_bonding": 3, "is_polar": true, "nearest_neighbours_Å": {"Fe–Ir": 2.55}, "neighbours": {"Fe1": "7 Ir (2 at 2.59, 3 at 2.61 and 2 at 2.62 Å) and 5 Fe (1 at 2.67 and 4 at 2.73 Å) [anticuboctahedron]", "Fe2": "7 Ir (2 at 2.59, 2 at 2.60 and 3 at 2.62 Å) and 5 Fe (1 at 2.67, 2 at 2.70 and 2 at 2.73 Å) [anticuboctahedron]", "Fe3": "6 Ir at 2.55 to 2.65 Å and 6 Fe (2 at 2.70 and 4 at 2.73 Å) [anticuboctahedron]", "Ir1": "6 Fe (3 at 2.60 and 3 at 2.62 Å) and 6 Ir (2 at 2.71, 2 at 2.73 and 2 at 2.75 Å) [anticuboctahedron]", "Ir2": "7 Fe (1 at 2.55, 4 at 2.59 and 2 at 2.65 Å) and 5 Ir (1 at 2.72, 2 at 2.73 and 2 at 2.75 Å) [anticuboctahedron]", "Ir3": "7 Fe (3 at 2.61, 2 at 2.62 and 2 at 2.64 Å) and 5 Ir (2 at 2.71, 1 at 2.72 and 2 at 2.73 Å) [anticuboctahedron]"}, "lowest_mixture_of_other_formulas": [{"formula": "Fe9Ir7", "space_group": "Pm-3m", "share_of_atoms": 0.8, "formation_energy_eV_per_atom": -0.153, "structure_is_by_analogy": true}, {"formula": "FeIr3", "space_group": "I4/mmm", "share_of_atoms": 0.2, "formation_energy_eV_per_atom": -0.099, "structure_is_from": "the Materials Project"}], "energy_above_that_mixture_meV_per_atom": 51}, "notes_on_the_results": {"notes": ["The crystal lies 109 meV per atom above another structure of this formula, one built by analogy with a form of FeRh, in space group Pm-3m. That structure has a formation energy of −0.200 eV per atom and 13.4 Å³ per atom, and is listed with 2 atoms in its primitive cell. On its own mesh of k-points, that structure's gap is zero in r²SCAN.", "Against the structure on which the magnetic orders were first compared, the lowest one's relaxation strains the crystal by up to 2.7% and shifts atoms by up to 0.11 Å."]}, "run_times": {"relaxation_and_ground_state": ["The learned potential PET-OMat, first guess at the structure, which DFT may not use (6 atoms): 10 s on 4 vCPUs (AMD EPYC).", "r²SCAN single point, 7 runs (6 atoms): from 13 s (576 k-points, light settings) to 40 s (576 k-points, spin-polarised, light settings) on 4 vCPUs, summing to 3.4 min.", "r²SCAN single point, 24 runs (spin-polarised): from 8 s (12 atoms, 288 k-points, light settings) to 56 s (12 atoms, 324 k-points, light settings) on 16 vCPUs, summing to 7.8 min.", "r²SCAN relaxation, 6 runs (spin-polarised): from 21 s (12 atoms, 240 k-points, 5 steps) to 1.7 min (12 atoms, 216 k-points, 8 steps) on 16 vCPUs, summing to 5.3 min.", "r²SCAN single point with band energies (12 atoms, 576 k-points, bands at 404 k-points, spin-polarised): 49 s on 16 vCPUs (AMD EPYC).", "r²SCAN single point with density of states (12 atoms, 135 k-points, 1,080-point k-mesh for the density of states, spin-polarised): 68 s on 16 vCPUs (Intel Xeon).", "r²SCAN+SOC single point with density of states (12 atoms, 135 k-points, 1,080-point k-mesh for the density of states): 59 s on 16 vCPUs (AMD EPYC).", "Together these used 4.5 vCPU-hours."]}}